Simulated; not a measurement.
{"material": "amorphous Zr₀.₆Sc₀.₄O₁.₈ on InAs", "family": "amorphous insulators on silicon, germanium and other cubic channels", "design": {"channel": "InAs", "host": "Zr", "guest": "Sc", "share": 0.4, "nitrogen": 0}, "what": "one periodic stack of amorphous Zr₀.₆Sc₀.₄O₁.₈ and InAs(001), with two interfaces", "formula": "In48Sc22Zr33As40O111", "method": "A stack is periodic, with two abrupt interfaces on InAs(001), and has no native oxide, interlayer, hydrogen or fixed charge. Both of the channel's faces end in In. The insulator has just enough extra anions to take the electrons of the faces' cut bonds. The insulator was melted and quenched between the faces by the learned potential PET-MAD, with every mass set to 25 u, under restraints that keep the channel whole, its back bonds free of anions, the anions apart and the film unpolarised. Then r²SCAN relaxed it for up to about eight steps at one k-point, with the channel's inner planes held, and lined up the two sides by the potentials at their atoms. The insulator's edges are medians over 6 cells of the glass alone, which PET-MAD quenched and r²SCAN relaxed. They are from PBE0 with 1/ε∞ of exact exchange, in one snapshot of PET-MAD's zero-point and 300 K vibrations. The channel's edges are HSE06's at r²SCAN's lattice, with the valence edge raised as spin–orbit coupling raises r²SCAN's. The code is our DFT code, but for the channel's lattice and spin–orbit shift and the glass's ε∞, which are VASP's.", "check_against_measurements": {"summary": "This method failed its check, against internal photoemission from one group on 12 channels and photoemission from seven groups on silicon. Between channels, a change in the insulator's conduction edge over the channel's valence edge was 0.68 eV off (root mean square), where 0.5 was allowed and predicting no change gives 0.70. A change of insulator was 0.69 eV off for electrons, against 0.64, and 0.87 for holes, against 0.92. Without silica, both were about twice as far off as predicting no change. Against internal photoemission, the conduction edges of insulators other than silica lay 0.5 eV too low on silicon, on average, and 0.5 eV too high on germanium. Barriers for holes were 0.7 eV too high on average, and Al₂O₃'s and HfO₂'s on silicon 0.9 to 2.3 eV too high. Nine of the alloy channels weren't compared, SiGe among them. The channel's gap, which the barrier for electrons subtracts, is unchecked, as are the density, the permittivity and the bonds.", "properties": {}}, "caveats": ["The potential feels no long-range field, and it sets where the ions near the interface end up, and so the interface's dipole. Melting eight pairs again in r²SCAN moved their mean barriers by up to 0.7 eV, and the standard errors leave that out.", "A stack has a gap if r²SCAN gives it over 0.3 eV at its one k-point. The others are averaged in, and the mean is unsound if they are the majority.", "By our own rule, a cell is partly crystallised if its cations' strongest Bragg peak is over half a perfect crystal's. Glassy ones have 0.15 to 0.4 of it, and some lie between.", "The hybrid's gaps of these glasses can miss those of real films by about 2 eV either way. Silica's is 9.9 eV against a measured 8.9 (Afanas'ev and Stesmans, 2000)."], "this_stack": {"electron_barrier_ev": 3.079, "hole_barrier_ev": 2.378, "r2scan_gap_at_one_k_point_ev": 1.23}, "mean_of_all_stacks": {"electron_barrier_ev": 3.135, "hole_barrier_ev": 2.322, "percent_with_a_gap": 100.0}, "partly_crystallised": false, "strongest_bragg_peak_of_the_cations": 0.238, "mean_atom_of_the_channel_faces": {"bonds_to_insulator_anions": 2.188, "bonds_to_insulator_cations": 0.0, "bonds_along_the_face": 0.0, "share_with_under_four_bonds": 0.062}, "largest_force_left_ev_angstrom": 0.215, "quench_ps": 13.8, "structure_from_learned_potential": {"lattice_angstrom": [[12.219, 0.0, 0.0], [0.0, 12.219, 0.0], [0.0, 0.0, 32.255]], "sites_fractional": [["In", 0.0065, 0.0337, 0.4635], ["In", 0.2455, 0.2476, 0.4766], ["In", 0.0167, 0.5076, 0.487], ["In", 0.2605, 0.7287, 0.4838], ["In", 0.5083, 0.0304, 0.4805], ["In", 0.7507, 0.234, 0.4673], ["In", 0.5406, 0.5464, 0.4886], ["In", 0.7371, 0.7399, 0.4552], ["As", 0.1343, 0.3904, 0.4299], ["As", 0.3765, 0.1292, 0.4284], ["As", 0.1294, 0.8699, 0.4351], ["As", 0.3903, 0.6244, 0.4326], ["As", 0.623, 0.3856, 0.435], ["As", 0.8758, 0.1346, 0.4138], ["As", 0.6123, 0.8863, 0.4227], ["As", 0.8896, 0.6111, 0.4266], ["In", 0.0149, 0.2665, 0.3781], ["In", 0.2514, 0.9994, 0.3808], ["In", 0.0036, 0.7507, 0.3799], ["In", 0.2579, 0.505, 0.3803], ["In", 0.5027, 0.2567, 0.381], ["In", 0.7464, 0.9966, 0.376], ["In", 0.4991, 0.7506, 0.3781], ["In", 0.7494, 0.4958, 0.3801], ["As", 0.125, 0.125, 0.3315], ["As", 0.375, 0.375, 0.3315], ["As", 0.125, 0.625, 0.3315], ["As", 0.375, 0.875, 0.3315], ["As", 0.625, 0.125, 0.3315], ["As", 0.875, 0.375, 0.3315], ["As", 0.625, 0.625, 0.3315], ["As", 0.875, 0.875, 0.3315], ["In", 0.0, 0.0, 0.2841], ["In", 0.25, 0.25, 0.2841], ["In", 0.0, 0.5, 0.2841], ["In", 0.25, 0.75, 0.2841], ["In", 0.5, 0.0, 0.2841], ["In", 0.75, 0.25, 0.2841], ["In", 0.5, 0.5, 0.2841], ["In", 0.75, 0.75, 0.2841], ["As", 0.125, 0.375, 0.2368], ["As", 0.375, 0.125, 0.2368], ["As", 0.125, 0.875, 0.2368], ["As", 0.375, 0.625, 0.2368], ["As", 0.625, 0.375, 0.2368], ["As", 0.875, 0.125, 0.2368], ["As", 0.625, 0.875, 0.2368], ["As", 0.875, 0.625, 0.2368], ["In", 0.0, 0.25, 0.1894], ["In", 0.25, 0.0, 0.1894], ["In", 0.0, 0.75, 0.1894], ["In", 0.25, 0.5, 0.1894], ["In", 0.5, 0.25, 0.1894], ["In", 0.75, 0.0, 0.1894], ["In", 0.5, 0.75, 0.1894], ["In", 0.75, 0.5, 0.1894], ["As", 0.125, 0.125, 0.1421], ["As", 0.375, 0.375, 0.1421], ["As", 0.125, 0.625, 0.1421], ["As", 0.375, 0.875, 0.1421], ["As", 0.625, 0.125, 0.1421], ["As", 0.875, 0.375, 0.1421], ["As", 0.625, 0.625, 0.1421], ["As", 0.875, 0.875, 0.1421], ["In", 0.9936, 0.006, 0.0927], ["In", 0.2443, 0.2589, 0.0939], ["In", 0.0082, 0.4959, 0.0941], ["In", 0.2626, 0.7419, 0.0942], ["In", 0.5068, 0.9955, 0.0931], ["In", 0.7595, 0.2402, 0.0954], ["In", 0.4954, 0.5037, 0.0952], ["In", 0.7503, 0.7577, 0.0932], ["As", 0.1295, 0.3808, 0.0412], ["As", 0.3868, 0.1389, 0.0505], ["As", 0.142, 0.8838, 0.0518], ["As", 0.3776, 0.613, 0.0402], ["As", 0.6417, 0.3862, 0.0521], ["As", 0.8615, 0.1191, 0.0395], ["As", 0.6287, 0.874, 0.0393], ["As", 0.8992, 0.644, 0.0506], ["In", 0.9701, 0.2765, 0.9996], ["In", 0.2536, 0.02, 0.0051], ["In", 0.0593, 0.7313, 0.0049], ["In", 0.2506, 0.4965, 0.9818], ["In", 0.5201, 0.261, 0.0079], ["In", 0.7348, 0.9842, 0.9768], ["In", 0.5351, 0.71, 0.9957], ["In", 0.772, 0.5151, 0.0102], ["O", 0.3046, 0.2353, 0.725], ["O", 0.945, 0.7913, 0.6837], ["O", 0.6139, 0.9928, 0.6802], ["O", 0.3174, 0.9747, 0.6056], ["Zr", 0.4788, 0.4326, 0.8218], ["Sc", 0.255, 0.9811, 0.6648], ["O", 0.3472, 0.2744, 0.5292], ["Zr", 0.2191, 0.5956, 0.8206], ["Sc", 0.9059, 0.1507, 0.6488], ["O", 0.098, 0.7042, 0.6361], ["O", 0.3842, 0.04, 0.5321], ["O", 0.2019, 0.5698, 0.7001], ["O", 0.6838, 0.6337, 0.975], ["O", 0.7238, 0.484, 0.7408], ["Zr", 0.0854, 0.6946, 0.9073], ["Sc", 0.9915, 0.7492, 0.8148], ["Zr", 0.3602, 0.282, 0.6634], ["O", 0.9421, 0.6205, 0.9275], ["O", 0.9772, 0.2993, 0.6703], ["O", 0.1945, 0.7809, 0.7192], ["Zr", 0.7252, 0.844, 0.7605], ["Sc", 0.9896, 0.7707, 0.5078], ["Zr", 0.8518, 0.1762, 0.8921], ["Zr", 0.8731, 0.5662, 0.7555], ["Sc", 0.3818, 0.6463, 0.5805], ["Zr", 0.7735, 0.7089, 0.5572], ["Zr", 0.4436, 0.357, 0.5685], ["Zr", 0.2995, 0.1253, 0.5783], ["Sc", 0.6745, 0.4722, 0.6155], ["O", 0.5554, 0.5372, 0.8756], ["Zr", 0.1498, 0.2162, 0.9226], ["Sc", 0.7735, 0.8907, 0.8522], ["O", 0.0376, 0.9104, 0.7633], ["O", 0.0724, 0.0559, 0.9023], ["O", 0.9013, 0.4053, 0.7789], ["Sc", 0.4191, 0.6208, 0.8956], ["O", 0.1864, 0.0199, 0.8138], ["Sc", 0.0315, 0.3519, 0.8128], ["O", 0.5326, 0.2867, 0.9455], ["O", 0.9106, 0.0353, 0.5168], ["O", 0.0058, 0.1049, 0.6977], ["O", 0.885, 0.7182, 0.6106], ["O", 0.0467, 0.8105, 0.5622], ["Zr", 0.9263, 0.4397, 0.647], ["O", 0.0558, 0.4964, 0.6164], ["O", 0.1039, 0.9311, 0.6582], ["Zr", 0.0077, 0.2262, 0.5386], ["O", 0.7515, 0.8686, 0.5752], ["Zr", 0.7539, 0.9801, 0.5259], ["Zr", 0.9127, 0.4495, 0.9142], ["O", 0.4691, 0.7709, 0.6054], ["Sc", 0.7168, 0.9854, 0.6231], ["Zr", 0.069, 0.6768, 0.7005], ["O", 0.3504, 0.4117, 0.6179], ["O", 0.1784, 0.1957, 0.8562], ["Zr", 0.514, 0.995, 0.7956], ["O", 0.1554, 0.4688, 0.7913], ["O", 0.8884, 0.0084, 0.8652], ["O", 0.7662, 0.5325, 0.8974], ["Zr", 0.7989, 0.6964, 0.6651], ["O", 0.4941, 0.662, 0.7182], ["O", 0.1505, 0.1737, 0.5674], ["O", 0.7246, 0.0816, 0.5722], ["Zr", 0.7406, 0.3492, 0.7742], ["Sc", 0.0449, 0.0756, 0.8426], ["O", 0.4833, 0.7567, 0.9346], ["O", 0.8184, 0.8569, 0.9419], ["O", 0.7976, 0.3284, 0.9086], ["Zr", 0.6434, 0.143, 0.6999], ["O", 0.2272, 0.5847, 0.5796], ["O", 0.696, 0.168, 0.8759], ["O", 0.1661, 0.1342, 0.9737], ["Sc", 0.1163, 0.2293, 0.694], ["O", 0.0699, 0.6265, 0.8495], ["O", 0.7501, 0.2247, 0.7365], ["O", 0.0107, 0.4157, 0.8683], ["O", 0.3253, 0.6511, 0.7716], ["O", 0.9933, 0.8186, 0.8755], ["O", 0.4171, 0.2188, 0.6068], ["O", 0.2043, 0.3658, 0.6761], ["O", 0.1458, 0.6237, 0.9648], ["Zr", 0.2026, 0.8922, 0.7658], ["Sc", 0.76, 0.2451, 0.5761], ["O", 0.5055, 0.2312, 0.6911], ["Zr", 0.2222, 0.5093, 0.6382], ["O", 0.1142, 0.6511, 0.5045], ["O", 0.5883, 0.0205, 0.9392], ["O", 0.354, 0.7669, 0.5361], ["Sc", 0.2513, 0.4022, 0.7436], ["O", 0.3451, 0.6246, 0.6451], ["Sc", 0.5518, 0.1543, 0.8995], ["O", 0.391, 0.506, 0.9411], ["O", 0.808, 0.9597, 0.7283], ["O", 0.8338, 0.2646, 0.5215], ["O", 0.8899, 0.4237, 0.9788], ["O", 0.4425, 0.7364, 0.8463], ["O", 0.118, 0.2655, 0.7584], ["O", 0.7838, 0.7019, 0.7302], ["Zr", 0.4466, 0.9012, 0.5636], ["O", 0.3758, 0.9418, 0.9735], ["O", 0.4862, 0.0324, 0.8619], ["O", 0.6682, 0.0929, 0.4871], ["O", 0.5484, 0.9606, 0.6088], ["O", 0.6761, 0.7966, 0.6585], ["O", 0.9949, 0.269, 0.9334], ["O", 0.831, 0.8218, 0.5021], ["O", 0.2343, 0.3541, 0.9392], ["Sc", 0.7863, 0.6883, 0.9291], ["O", 0.2307, 0.0259, 0.7291], ["O", 0.4568, 0.5192, 0.5454], ["O", 0.2523, 0.6899, 0.8858], ["O", 0.9234, 0.6339, 0.5352], ["O", 0.094, 0.1671, 0.4862], ["Sc", 0.3023, 0.8195, 0.8495], ["O", 0.2471, 0.1523, 0.6522], ["O", 0.3587, 0.3544, 0.7903], ["O", 0.8574, 0.0722, 0.9425], ["O", 0.6859, 0.4188, 0.8305], ["O", 0.3796, 0.128, 0.8001], ["O", 0.6809, 0.6195, 0.5913], ["Zr", 0.9604, 0.9525, 0.7102], ["Zr", 0.4559, 0.918, 0.9252], ["Zr", 0.3329, 0.6875, 0.7023], ["O", 0.5649, 0.3581, 0.7662], ["O", 0.7218, 0.7426, 0.8771], ["O", 0.8893, 0.9742, 0.6406], ["Sc", 0.2299, 0.1476, 0.7711], ["O", 0.9624, 0.5469, 0.6977], ["O", 0.6685, 0.6513, 0.5048], ["Zr", 0.0007, 0.8475, 0.6216], ["Sc", 0.6568, 0.3964, 0.8905], ["O", 0.3691, 0.8887, 0.7945], ["Zr", 0.5474, 0.4961, 0.7203], ["O", 0.5528, 0.8658, 0.7537], ["O", 0.3457, 0.5128, 0.8505], ["Zr", 0.6919, 0.6071, 0.8392], ["O", 0.743, 0.155, 0.6483], ["O", 0.5591, 0.1108, 0.7571], ["O", 0.9506, 0.2088, 0.8392], ["O", 0.8117, 0.3805, 0.6081], ["O", 0.0622, 0.8281, 0.9503], ["O", 0.7865, 0.5369, 0.6582], ["Zr", 0.5243, 0.8589, 0.6569], ["O", 0.5392, 0.5629, 0.7906], ["O", 0.9237, 0.1956, 0.5916], ["O", 0.3721, 0.8506, 0.6838], ["O", 0.6674, 0.9535, 0.8129], ["O", 0.3964, 0.43, 0.7122], ["Zr", 0.3154, 0.0879, 0.8578], ["O", 0.0373, 0.3825, 0.5287], ["O", 0.6068, 0.344, 0.5752], ["O", 0.506, 0.3187, 0.8685], ["O", 0.1741, 0.7773, 0.8129], ["Zr", 0.4846, 0.725, 0.7838], ["Sc", 0.452, 0.2428, 0.7545], ["Zr", 0.9626, 0.9373, 0.9207], ["O", 0.5768, 0.4631, 0.6635], ["O", 0.5729, 0.9151, 0.5228], ["Sc", 0.3915, 0.3508, 0.9165], ["O", 0.6475, 0.7303, 0.8008], ["O", 0.8485, 0.8343, 0.8039], ["O", 0.0107, 0.6681, 0.7605], ["Sc", 0.0711, 0.6342, 0.5775], ["O", 0.3563, 0.1796, 0.9064], ["O", 0.3111, 0.9403, 0.8897], ["O", 0.8442, 0.6121, 0.8138]]}, "structure_after_r2scan": {"lattice_angstrom": [[12.219, 0.0, 0.0], [0.0, 12.219, 0.0], [0.0, 0.0, 32.255]], "sites_fractional": [["In", 0.9874, 0.0205, 0.4649], ["In", 0.2219, 0.2367, 0.4787], ["In", 0.0023, 0.4925, 0.4868], ["In", 0.2371, 0.7173, 0.4829], ["In", 0.4837, 0.0258, 0.484], ["In", 0.733, 0.2218, 0.4677], ["In", 0.5199, 0.5375, 0.4921], ["In", 0.7223, 0.7313, 0.4561], ["As", 0.1254, 0.3841, 0.4299], ["As", 0.3631, 0.128, 0.4296], ["As", 0.1197, 0.8656, 0.4348], ["As", 0.3789, 0.6196, 0.433], ["As", 0.6113, 0.3803, 0.4356], ["As", 0.8646, 0.1286, 0.4142], ["As", 0.603, 0.883, 0.4242], ["As", 0.8788, 0.6057, 0.4277], ["In", 0.0071, 0.2589, 0.3791], ["In", 0.2464, 0.9949, 0.3815], ["In", 0.9968, 0.7447, 0.3809], ["In", 0.2528, 0.5001, 0.381], ["In", 0.4968, 0.2515, 0.3821], ["In", 0.7383, 0.9884, 0.3763], ["In", 0.4939, 0.7459, 0.3791], ["In", 0.7419, 0.4895, 0.3809], ["As", 0.125, 0.125, 0.3315], ["As", 0.375, 0.375, 0.3315], ["As", 0.125, 0.625, 0.3315], ["As", 0.375, 0.875, 0.3315], ["As", 0.625, 0.125, 0.3315], ["As", 0.875, 0.375, 0.3315], ["As", 0.625, 0.625, 0.3315], ["As", 0.875, 0.875, 0.3315], ["In", 0.0, 0.0, 0.2841], ["In", 0.25, 0.25, 0.2841], ["In", 0.0, 0.5, 0.2841], ["In", 0.25, 0.75, 0.2841], ["In", 0.5, 0.0, 0.2841], ["In", 0.75, 0.25, 0.2841], ["In", 0.5, 0.5, 0.2841], ["In", 0.75, 0.75, 0.2841], ["As", 0.125, 0.375, 0.2368], ["As", 0.375, 0.125, 0.2368], ["As", 0.125, 0.875, 0.2368], ["As", 0.375, 0.625, 0.2368], ["As", 0.625, 0.375, 0.2368], ["As", 0.875, 0.125, 0.2368], ["As", 0.625, 0.875, 0.2368], ["As", 0.875, 0.625, 0.2368], ["In", 0.0, 0.25, 0.1894], ["In", 0.25, 0.0, 0.1894], ["In", 0.0, 0.75, 0.1894], ["In", 0.25, 0.5, 0.1894], ["In", 0.5, 0.25, 0.1894], ["In", 0.75, 0.0, 0.1894], ["In", 0.5, 0.75, 0.1894], ["In", 0.75, 0.5, 0.1894], ["As", 0.125, 0.125, 0.1421], ["As", 0.375, 0.375, 0.1421], ["As", 0.125, 0.625, 0.1421], ["As", 0.375, 0.875, 0.1421], ["As", 0.625, 0.125, 0.1421], ["As", 0.875, 0.375, 0.1421], ["As", 0.625, 0.625, 0.1421], ["As", 0.875, 0.875, 0.1421], ["In", 0.9921, 0.0055, 0.0928], ["In", 0.2449, 0.2579, 0.0939], ["In", 0.0067, 0.4944, 0.0944], ["In", 0.2615, 0.7447, 0.0931], ["In", 0.5006, 0.9992, 0.0913], ["In", 0.7619, 0.2371, 0.0946], ["In", 0.4928, 0.5049, 0.0949], ["In", 0.7484, 0.7567, 0.0931], ["As", 0.1144, 0.3657, 0.0417], ["As", 0.375, 0.1381, 0.0458], ["As", 0.1418, 0.8912, 0.0505], ["As", 0.3618, 0.6022, 0.0414], ["As", 0.6354, 0.3804, 0.0524], ["As", 0.8515, 0.1023, 0.0411], ["As", 0.6175, 0.8641, 0.0384], ["As", 0.8918, 0.637, 0.0509], ["In", 0.9761, 0.2343, 0.9973], ["In", 0.2241, 0.0429, 0.998], ["In", 0.0518, 0.732, 0.0094], ["In", 0.2195, 0.478, 0.9827], ["In", 0.5105, 0.2647, 0.0055], ["In", 0.709, 0.9516, 0.9708], ["In", 0.5201, 0.6948, 0.9979], ["In", 0.7705, 0.5013, 0.01], ["O", 0.273, 0.2094, 0.7272], ["O", 0.9154, 0.7726, 0.6894], ["O", 0.5856, 0.9642, 0.6812], ["O", 0.2898, 0.9535, 0.6077], ["Zr", 0.4512, 0.3977, 0.8235], ["Sc", 0.2248, 0.9583, 0.6681], ["O", 0.3193, 0.2587, 0.5314], ["Zr", 0.1886, 0.5601, 0.8259], ["Sc", 0.8747, 0.1301, 0.6496], ["O", 0.062, 0.6814, 0.6405], ["O", 0.3551, 0.0243, 0.5342], ["O", 0.1709, 0.5457, 0.7031], ["O", 0.6689, 0.6189, 0.9777], ["O", 0.6927, 0.4564, 0.7454], ["Zr", 0.0582, 0.6686, 0.9115], ["Sc", 0.9509, 0.7069, 0.8216], ["Zr", 0.3333, 0.2598, 0.666], ["O", 0.9186, 0.588, 0.9279], ["O", 0.949, 0.2762, 0.6706], ["O", 0.1593, 0.7571, 0.7237], ["Zr", 0.6929, 0.8151, 0.7679], ["Sc", 0.9665, 0.7525, 0.512], ["Zr", 0.826, 0.1479, 0.891], ["Zr", 0.8419, 0.5357, 0.7588], ["Sc", 0.3493, 0.628, 0.5814], ["Zr", 0.747, 0.6928, 0.5597], ["Zr", 0.4153, 0.3394, 0.5708], ["Zr", 0.2693, 0.1051, 0.5815], ["Sc", 0.6457, 0.4534, 0.6181], ["O", 0.523, 0.5079, 0.8795], ["Zr", 0.1016, 0.2256, 0.9057], ["Sc", 0.7338, 0.8613, 0.8615], ["O", 0.9985, 0.9181, 0.7713], ["O", 0.0457, 0.0417, 0.8927], ["O", 0.8709, 0.3775, 0.783], ["Sc", 0.3926, 0.599, 0.9001], ["O", 0.1558, 0.9925, 0.8173], ["Sc", 0.0128, 0.3111, 0.8126], ["O", 0.5235, 0.266, 0.9428], ["O", 0.8861, 0.0302, 0.5169], ["O", 0.971, 0.0834, 0.6994], ["O", 0.8481, 0.7057, 0.6148], ["O", 0.0201, 0.7922, 0.5671], ["Zr", 0.8968, 0.4182, 0.6499], ["O", 0.0263, 0.4748, 0.6195], ["O", 0.0736, 0.9113, 0.6614], ["Zr", 0.9803, 0.2091, 0.5396], ["O", 0.7222, 0.8547, 0.5757], ["Zr", 0.7295, 0.9669, 0.5267], ["Zr", 0.8869, 0.4137, 0.9153], ["O", 0.4359, 0.7514, 0.6058], ["Sc", 0.6846, 0.9698, 0.6235], ["Zr", 0.0363, 0.6523, 0.7047], ["O", 0.324, 0.3937, 0.6205], ["O", 0.1355, 0.1899, 0.8393], ["Zr", 0.4755, 0.9648, 0.7993], ["O", 0.1244, 0.4391, 0.794], ["O", 0.8576, 0.9782, 0.8648], ["O", 0.7374, 0.5024, 0.9008], ["Zr", 0.7674, 0.6781, 0.6706], ["O", 0.4559, 0.6324, 0.7229], ["O", 0.1208, 0.1535, 0.5689], ["O", 0.6972, 0.0672, 0.5731], ["Zr", 0.7116, 0.3192, 0.7787], ["Sc", 0.9916, 0.0315, 0.8315], ["O", 0.4495, 0.7356, 0.9388], ["O", 0.7887, 0.8342, 0.9305], ["O", 0.7664, 0.3012, 0.9043], ["Zr", 0.614, 0.1122, 0.704], ["O", 0.1956, 0.565, 0.5822], ["O", 0.6701, 0.1289, 0.8758], ["O", 0.1138, 0.144, 0.969], ["Sc", 0.088, 0.2037, 0.6938], ["O", 0.0391, 0.5892, 0.8549], ["O", 0.7188, 0.1949, 0.7412], ["O", 0.006, 0.3588, 0.8737], ["O", 0.2912, 0.6175, 0.7786], ["O", 0.9763, 0.7924, 0.8773], ["O", 0.388, 0.2004, 0.6087], ["O", 0.1759, 0.3421, 0.6774], ["O", 0.1265, 0.6165, 0.9691], ["Zr", 0.1629, 0.8704, 0.77], ["Sc", 0.7314, 0.231, 0.5763], ["O", 0.4756, 0.2005, 0.6942], ["Zr", 0.1935, 0.4864, 0.6409], ["O", 0.0919, 0.6392, 0.5038], ["O", 0.5639, 0.9877, 0.9358], ["O", 0.3266, 0.7485, 0.5363], ["Sc", 0.2202, 0.3777, 0.7447], ["O", 0.3117, 0.6068, 0.6478], ["Sc", 0.5288, 0.1305, 0.8993], ["O", 0.3613, 0.4781, 0.945], ["O", 0.7709, 0.934, 0.7343], ["O", 0.8081, 0.2559, 0.5229], ["O", 0.876, 0.3983, 0.9776], ["O", 0.4107, 0.7086, 0.8501], ["O", 0.0848, 0.2458, 0.7562], ["O", 0.7526, 0.678, 0.7351], ["Zr", 0.4171, 0.8836, 0.5643], ["O", 0.3442, 0.9536, 0.9687], ["O", 0.4396, 0.014, 0.8673], ["O", 0.6466, 0.0838, 0.4884], ["O", 0.5206, 0.9383, 0.6093], ["O", 0.6328, 0.7559, 0.661], ["O", 0.948, 0.2382, 0.9317], ["O", 0.8112, 0.8116, 0.5042], ["O", 0.181, 0.355, 0.9318], ["Sc", 0.7627, 0.6585, 0.9285], ["O", 0.1971, 0.001, 0.7323], ["O", 0.4277, 0.5025, 0.5465], ["O", 0.2237, 0.6559, 0.8879], ["O", 0.899, 0.62, 0.5389], ["O", 0.0723, 0.1561, 0.4867], ["Sc", 0.2652, 0.7875, 0.8506], ["O", 0.2191, 0.1292, 0.6538], ["O", 0.3282, 0.3282, 0.7912], ["O", 0.836, 0.043, 0.9429], ["O", 0.6477, 0.388, 0.8339], ["O", 0.344, 0.0996, 0.8029], ["O", 0.6526, 0.5918, 0.5872], ["Zr", 0.9218, 0.9349, 0.7143], ["Zr", 0.4227, 0.8968, 0.9242], ["Zr", 0.2996, 0.6653, 0.7049], ["O", 0.5342, 0.3263, 0.7684], ["O", 0.681, 0.7065, 0.8793], ["O", 0.8553, 0.9524, 0.6445], ["Sc", 0.1936, 0.1289, 0.775], ["O", 0.9316, 0.5202, 0.7022], ["O", 0.6487, 0.6432, 0.5043], ["Zr", 0.9691, 0.8281, 0.6259], ["Sc", 0.6206, 0.37, 0.8964], ["O", 0.3309, 0.8578, 0.7966], ["Zr", 0.5159, 0.4679, 0.7237], ["O", 0.5201, 0.8374, 0.759], ["O", 0.3143, 0.4662, 0.8589], ["Zr", 0.6586, 0.5729, 0.8419], ["O", 0.712, 0.1304, 0.6523], ["O", 0.5255, 0.0769, 0.7604], ["O", 0.9104, 0.1745, 0.8356], ["O", 0.7812, 0.3587, 0.612], ["O", 0.0294, 0.8106, 0.9528], ["O", 0.7583, 0.5209, 0.6598], ["Zr", 0.4919, 0.8354, 0.6576], ["O", 0.5039, 0.5317, 0.7938], ["O", 0.894, 0.1766, 0.5921], ["O", 0.3404, 0.826, 0.686], ["O", 0.6224, 0.9181, 0.8222], ["O", 0.3666, 0.401, 0.7128], ["Zr", 0.2691, 0.0609, 0.8596], ["O", 0.0144, 0.3659, 0.528], ["O", 0.5785, 0.3269, 0.5769], ["O", 0.4704, 0.2835, 0.8696], ["O", 0.135, 0.7471, 0.815], ["Zr", 0.4512, 0.6942, 0.7873], ["Sc", 0.4194, 0.2104, 0.757], ["Zr", 0.9454, 0.9203, 0.9184], ["O", 0.55, 0.4418, 0.6671], ["O", 0.5453, 0.9045, 0.5232], ["Sc", 0.3363, 0.3456, 0.9083], ["O", 0.6141, 0.694, 0.8029], ["O", 0.8116, 0.8045, 0.8123], ["O", 0.974, 0.6469, 0.7641], ["Sc", 0.041, 0.6144, 0.5819], ["O", 0.2784, 0.1774, 0.9027], ["O", 0.2735, 0.9099, 0.8899], ["O", 0.8153, 0.5818, 0.8182]]}, "definitions": "The barrier for holes is the channel's valence edge less the insulator's, and that for electrons is the insulator's conduction edge less the channel's. By our own rule, the glass's valence edge passes over one filled level for every 20 anions, which in oxides usually puts it 0.2 to 0.7 eV under the highest, and with nitrogen can put it further. Its conduction edge passes over up to as many empty levels that are spread over fewer than ten atoms.", "run_times": ["r²SCAN and HSE06 on the channel's crystal in our DFT code (8 atoms): 52 s on 16 vCPUs (AMD EPYC).", "melt, quench and vibrations of the glass with PET-MAD, 6 runs (98 atoms): 1,811 to 2,428 s each on 4 vCPUs (AMD EPYC).", "r²SCAN relaxation of the glass in our DFT code, 6 runs (98 atoms): 125 to 551 s each on 16 vCPUs (AMD EPYC, Intel Xeon).", "levels of the glass in our DFT code, once with HSE06 and twice with dielectric-dependent PBE0, 6 runs (98 atoms): 196 to 336 s each on 16 vCPUs (AMD EPYC, Intel Xeon).", "melt and quench of the insulator on the channel with PET-MAD, 10 runs (254 atoms): 724 to 1,426 s each on 16 vCPUs (AMD EPYC, Intel Xeon).", "r²SCAN relaxation of the stack in our DFT code, 10 runs (254 atoms): 342 to 1,064 s each on 16 vCPUs (AMD EPYC, Intel Xeon)."]}